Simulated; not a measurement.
{"formula": "Sr2Ag4Zn3Sn", "space_group": "P-4m2", "property": "plasma frequency and Fermi velocity", "method": {"name": "r²SCAN", "program": "The DFT code and BoltzTraP2 26.3.1", "known_error": "In our tests on 28 metals, its plasma frequencies missed the measured ones by 13% in the median and were mostly too high, most of all in the magnets Fe and FeSn, at 1.7 and 2.6 times the measured."}, "notes": ["BoltzTraP2 interpolated the bands from 594 irreducible k-points. The sums over the Fermi surface are at 300 K, without spin–orbit coupling. The plasma frequency is Drude's, unscreened. All electrons are taken to have one mean free path λ, which isn't calculated. Correlations that make electrons heavier are left out."], "values": {"plasma_frequency_eV": 4.62, "rms_fermi_velocity_1e5_m_per_s": 6.38, "resistivity_times_mean_free_path_1e-16_ohm_m2": 16.0, "lowest_plasma_frequency_eV": 3.64, "highest_plasma_frequency_eV": 5.04, "resistivity_times_mean_free_path_along_best_axis_1e-16_ohm_m2": 13.5, "resistivity_times_mean_free_path_along_worst_axis_1e-16_ohm_m2": 25.4}, "structure": {"cell": {"a": 4.492, "c": 11.159}, "sites": [["Sr", "2g", 0, 0.5, 0.2459], ["Ag", "1a", 0, 0, 0], ["Ag", "1b", 0.5, 0.5, 0], ["Ag", "2g", 0, 0.5, 0.6459], ["Zn", "1c", 0.5, 0.5, 0.5], ["Zn", "2g", 0, 0.5, 0.8773], ["Sn", "1d", 0, 0, 0.5]], "relaxed_in": "r²SCAN", "starting_structure": "a calculated one from the Alexandria database"}, "ground_state": {"method": "r²SCAN", "program": "dft", "energy_above_hull_meV_per_atom": 82, "magnetic_order": "none"}, "notes_on_the_results": {"notes": ["The plasma frequency is 5.04 eV in the ab plane and 3.64 along c, with a root mean square of 4.62. On their own k-mesh, these sums have 0.45 states per eV and atom at the Fermi level.", "The resistivity times λ is 13.5 × 10⁻¹⁶ Ω m² in the ab plane and 25.4 along c, with a harmonic mean of 16.0."]}, "run_times": {"this_property": ["r²SCAN single point with band energies (10 atoms, 196 k-points, bands at 50 k-points): 27 s on 4 vCPUs (AMD EPYC).", "r²SCAN single point with band energies, 6 runs (10 atoms, 196 k-points): from 16 s (bands at 105 k-points) to 45 s (bands at 320 k-points) on 16 vCPUs (AMD EPYC), summing to 3.2 min.", "BoltzTraP2, band interpolation and Boltzmann transport, 4 runs (10 atoms, 8 bands): from 6 s (50 irreducible k-points) to 9 s (594 irreducible k-points) on 4 vCPUs (AMD EPYC), summing to 31 s.", "Together these used 55 vCPU-minutes."]}}